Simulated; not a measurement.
{"formula": "HfIn", "space_group": "P2/m", "property": "optical response and colour of a metal", "method": {"name": "r²SCAN", "program": "dft", "known_error": "In our tests on 21 metals, its reflectance near 633 nm missed the measured one by 4 percentage points in the median, but by 19 to 28 in copper, TiN and AuAl₂, and in an earlier test by 38 in VN."}, "notes": ["The spectrum is that of independent particles, without local fields or spin–orbit coupling. The free electrons' damping isn't calculated, but taken as 0.1 eV. The transitions between bands are smeared by 0.1 eV, and their lifetimes, which would smooth peaks and dips, are left out.", "A reflectance is a flat surface's at normal incidence, and the colour is that of its mirror reflection in daylight. They and ε are means over polarisations. The film is free-standing and has that mean ε, and the sunlight is AM1.5G. The sphere is far smaller than the wavelength, and a value for a range is a mean over photon energy.", "The lowest plasmon is taken as the first energy at which ε₁ rises through zero with an ε₂ under 2, or under 5 if that zero is sharp. The strongest peak of energy loss can lie far higher. Over 8 eV ε₁ often grazes zero, so the plasmon can be many eV wide, and another zero could have counted. Its energy hasn't been tested against measurement."], "structure": {"cell": {"a": 5.386, "b": 3.128, "c": 7.862, "beta": 103.2}, "sites": [["Hf", "1a", 0, 0, 0], ["Hf", "2m", 0.2135, 0, 0.6735], ["In", "1e", 0.5, 0.5, 0], ["In", "2n", 0.278, 0.5, 0.3373]], "relaxed_in": "r²SCAN", "starting_structure": "a calculated one from the Alexandria database"}, "values": {"unscreened_plasma_energy_of_free_electrons_eV": 3.91, "least_unscreened_plasma_energy_over_polarisations_eV": 3.16, "polarisation_of_plasmon_and_onset": "in the direction in which the crystal conducts best", "lowest_plasmon_eV": 14.2, "interband_onset_eV": null, "reflectance_percent": {"450 nm": 51, "550 nm": 50, "633 nm": 52, "650 nm": 52}, "permittivity_at_633_nm": {"ε1": 2.8, "ε2": 20}, "interband_ε2": {"0.5 eV": 53, "0.75 eV": 45, "1 eV": 32, "1.25 eV": 26, "1.5 eV": 22, "2 eV": 20, "3 eV": 17, "5 eV": 9.7}, "colour_CIELAB": {"L*": 76, "a*": 1, "b*": 0, "C*": 1}, "sunlight_absorbed_by_an_opaque_piece_percent": 44, "daylight_through_a_10_nm_film_percent": 24, "width_of_hyperbolic_range_eV": 0.0, "absorption_of_a_small_sphere_in_water_um2_per_um3": {"400 to 700 nm": 13, "700 to 1350 nm": 5.6}, "mean_interband_ε2_from_800_to_2500_nm": 35}, "ground_state": {"method": "r²SCAN", "program": "dft", "energy_above_hull_meV_per_atom": 60, "magnetic_order": "none"}, "notes_on_the_results": {"notes": ["The free electrons' plasma energy is 3.91 eV (4.3 along b, 4.2 at 3° from c and 3.2 nearly perpendicular to the bc plane). The plasmon is given for light polarised in the direction in which the crystal conducts best. That polarisation's ε₁ first rises through zero at 1.41 eV, but with an ε₂ of 19 that is too damped to count as a plasmon. The lowest zero that is sharp, or has little loss, is the plasmon at 14.20 eV.", "For light polarised in the direction in which the crystal conducts best, the ε₂ of the transitions between bands is already over 1 at 0.3 eV, the lowest energy that is looked at, so no onset is given. A clear window, in which it stays under 1 just above the plasmon, is looked for only where the plasmon lies under 5 eV.", "At 633 nm, by axis, ε is −0.95 + 22i at 4° from c, 3.7 + 17i nearly perpendicular to the bc plane and 5.5 + 22i along b. Depending on the polarisation, the reflectance runs from 47 to 56%, a contrast of 9 points.", "The absorption of a small sphere of it in water has no strong, clear peak between 0.5 and 5 eV, but rises to 54 μm² per μm³ by 5 eV. The sphere's plasmon needs ε₁ near −3.5 and a small ε₂.", "From 0.94 eV to 2.35 eV, ε₁ is negative for one polarisation and positive for another, and that is the widest of several such stretches. But to count as hyperbolic it has to be larger in size than ε₂ in both, and no such range is 0.05 eV wide. Within that stretch it comes nearest at 1.48 eV, where ε is −5.6 + 27i perpendicular to the ab plane and 4.7 + 22i along a.", "The remaining notes are on the crystal's structure and ground state.", "The crystal lies 60 meV per atom above another structure of this formula, one built by analogy with a form of ZrIn, in space group P4/mmm."]}, "run_times": {"this_property": ["r²SCAN single point with independent-particle optics (6 atoms, 432 k-points, 113 bands, k·p interpolation between the k-points): 3.0 min on 4 vCPUs (Intel Xeon)."]}}